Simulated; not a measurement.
{"formula": "In2HfF6", "space_group": "P-3m1", "property": "orbital make-up of the electronic states", "method": {"name": "r²SCAN+rVV10, with Löwdin's projections of the states", "program": "our DFT code", "known_error": "In our tests on 61 crystals, our DFT code and VASP agreed within 0.05 eV on a centre and 1 point on a share nine times in ten, but another choice of orbitals often changes a share by 10 to 60% of itself, and typically moves a centre by 0.1 eV, or by 0.3 for an early metal's d and 0.7 for a metal's p."}, "notes": ["Our DFT code projects the states on free atoms' orbitals, made orthogonal by Löwdin's method, and our own script averages over energy, so counts and shares are approximate.", "A shell's centre is the mean energy of the middle 80% of its filled states, over all its element's atoms, and its marks are the means around their 10% and 90% points. Its count includes its share of the bonds, so a formally empty shell has one too.", "What a shell has below the lowest energy that is counted, as in the 2s bands of N, O and F, is left out, so its count can be short.", "Energies are from the valence-band top, and states are counted down to −12 eV, or −17 for In 5s. A shell may have gaps between its marks, so its centre is a mean and needn't be a level. Weight in a distant band can pull a mark far out, and the centre too.", "The shares of the highest filled and the lowest empty state are means over any states that are degenerate with them. Those within 0.3 eV can differ, since a flatter band nearby can outweigh that state.", "The rest of the states lies in shells that aren't named, such as most elements' outer s, or in no orbital, as between the atoms. Most metals' empty p shells aren't projected on, so their neighbours' counts and shares take in part of that weight.", "These states are calculated without spin–orbit coupling, which would split Hf 5d and In 5p."], "caution": "The crystal's structure or ground state is in some doubt; see the notes after the results.", "structure": {"cell": {"a": 5.722, "c": 6.369}, "sites": [["In", "2d", "1/3", "2/3", 0.4284], ["Hf", "1a", 0, 0, 0], ["F", "6i", 0.1637, 0.8363, 0.1833]], "relaxed_in": "r²SCAN+rVV10", "starting_structure": "a calculated one, made by putting other elements into a structure from the Materials Project or the Crystallography Open Database and relaxing it with the learned potential PET-OMat"}, "values": {"filled_shells": {"In 5s": {"electrons_per_atom": 1.5, "centre_eV": -3.3, "lower_mark_eV": -8.2, "upper_mark_eV": -1.0}, "In 5p": {"electrons_per_atom": 0.8, "centre_eV": -4.18, "lower_mark_eV": -7.8, "upper_mark_eV": -1.3}, "Hf 5d": {"electrons_per_atom": 1.4, "centre_eV": -7.1, "lower_mark_eV": -8.3, "upper_mark_eV": -6.1}, "F 2p": {"electrons_per_atom": 5.5, "centre_eV": -6.2, "lower_mark_eV": -7.8, "upper_mark_eV": -5.3}}, "shares_within_0.3_eV_of_the_valence_band_top_percent": {"In 5s": 78, "In 5p": 15, "F 2p": 6, "the rest": 1}, "shares_within_0.3_eV_of_the_conduction_band_bottom_percent": {"In 5p": 85, "F 2p": 6, "Hf 5d": 1, "the rest": 8}, "shares_of_the_highest_filled_state_percent": {"In 5s": 81, "In 5p": 12, "F 2p": 6, "the rest": 1}, "shares_of_the_lowest_empty_state_percent": {"In 5p": 87, "F 2p": 4, "Hf 5d": 1, "the rest": 8}}, "ground_state": {"method": "r²SCAN+rVV10", "program": "our DFT code", "energy_above_hull_meV_per_atom": 66, "magnetic_order": "none"}, "notes_on_the_results": {"notes": ["The remaining notes are on the crystal's structure and ground state.", "At its size, the gap in r²SCAN+rVV10 is typically 20 to 40% too narrow, by our tests, and can be under half the real one."]}, "run_times": {"this_property": ["Our DFT code, r²SCAN+rVV10 single point with density of states (9 atoms, 100 k-points, 1,089-point k-mesh for the density of states): 11 s on 16 vCPUs (AMD EPYC)."]}}